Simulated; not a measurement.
{"formula": "Tl2GeOS2", "space_group": "P-1", "property": "orbital make-up of the electronic states", "method": {"name": "r²SCAN+rVV10, with Löwdin's projections of the states", "program": "our DFT code", "known_error": "In our tests on 61 crystals, our DFT code and VASP agreed within 0.05 eV on a centre and 1 point on a share nine times in ten, but another choice of orbitals often changes a share by 10 to 60% of itself, and typically moves a centre by 0.1 eV, or by 0.3 for an early metal's d and 0.7 for a metal's p."}, "notes": ["Our DFT code projects the states on free atoms' orbitals, made orthogonal by Löwdin's method, and our own script averages over energy, so counts and shares are approximate.", "A shell's centre is the mean energy of the middle 80% of its filled states, over all its element's atoms, and its marks are the means around their 10% and 90% points. Its count includes its share of the bonds, so a formally empty shell has one too.", "What a shell has below the lowest energy that is counted, as in the 2s bands of N, O and F, is left out, so its count can be short.", "Energies are from the valence-band top, and states are counted down to −12 eV, or −17 for Tl 6s and Ge 4s. A shell may have gaps between its marks, so its centre is a mean and needn't be a level. Weight in a distant band can pull a mark far out, and the centre too.", "The shares of the highest filled and the lowest empty state are means over any states that are degenerate with them. Those within 0.3 eV can differ, since a flatter band nearby can outweigh that state.", "The rest of the states lies in shells that aren't named, such as most elements' outer s, or in no orbital, as between the atoms.", "These states are calculated without spin–orbit coupling, which would split Tl 6p.", "The remaining notes are on the crystal's structure and ground state.", "The gap in r²SCAN+rVV10 is typically 20 to 30% too narrow, by our tests.", "With spin–orbit coupling a gap in r²SCAN+rVV10 is usually too narrow, so it needn't be nearer the real one than the gap without."], "structure": {"cell": {"a": 6.617, "b": 6.961, "c": 7.521, "alpha": 85.87, "beta": 69.59, "gamma": 63.7}, "sites": [["Tl", "2i", 0.103, 0.0749, 0.1549], ["Tl", "2i", 0.2286, 0.3368, 0.6719], ["Ge", "2i", 0.421, 0.4616, 0.1794], ["O", "2i", 0.2975, 0.546, 0.9885], ["S", "2i", 0.2484, 0.7163, 0.4074], ["S", "2i", 0.5391, 0.854, 0.7408]], "relaxed_in": "r²SCAN+rVV10", "starting_structure": "a calculated one from the Open Quantum Materials Database"}, "values": {"filled_shells": {"Tl 6s": {"electrons_per_atom": 1.8, "centre_eV": -3.97, "lower_mark_eV": -5.8, "upper_mark_eV": -0.7}, "Tl 6p": {"electrons_per_atom": 0.7, "centre_eV": -2.55, "lower_mark_eV": -5.6, "upper_mark_eV": -0.7}, "Ge 4s": {"electrons_per_atom": 0.9, "centre_eV": -9.13, "lower_mark_eV": -13.4, "upper_mark_eV": -5.7}, "Ge 4p": {"electrons_per_atom": 1.2, "centre_eV": -4.36, "lower_mark_eV": -5.9, "upper_mark_eV": -2.1}, "O 2p": {"electrons_per_atom": 4.9, "centre_eV": -3.69, "lower_mark_eV": -6.9, "upper_mark_eV": -1.7}, "S 3p": {"electrons_per_atom": 4.6, "centre_eV": -2.06, "lower_mark_eV": -5.3, "upper_mark_eV": -0.6}}, "shares_within_0.3_eV_of_the_valence_band_top_percent": {"S 3p": 64, "Tl 6s": 25, "Tl 6p": 5, "O 2p": 3, "Ge 4p": 1, "the rest": 2}, "shares_within_0.3_eV_of_the_conduction_band_bottom_percent": {"Tl 6p": 62, "S 3p": 9, "Ge 4s": 6, "Ge 4p": 5, "O 2p": 2, "Tl 6s": 2, "the rest": 14}, "shares_of_the_highest_filled_state_percent": {"S 3p": 65, "Tl 6s": 29, "Tl 6p": 3, "O 2p": 1, "the rest": 1}, "shares_of_the_lowest_empty_state_percent": {"Tl 6p": 58, "S 3p": 10, "Ge 4p": 6, "Ge 4s": 5, "Tl 6s": 2, "O 2p": 1, "the rest": 17}}, "ground_state": {"method": "r²SCAN+rVV10", "program": "our DFT code", "energy_above_hull_meV_per_atom": 58, "magnetic_order": "none"}, "run_times": {"this_property": ["Our DFT code, r²SCAN+rVV10 single point with density of states (12 atoms, 80 k-points, 720-point k-mesh for the density of states): 44 s on 16 vCPUs (Intel Xeon)."]}}